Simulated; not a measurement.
{"film": "amorphous InGaZnO₄ of low density (5.53 g/cm³)", "defect": "an oxygen vacancy", "method": "Plane-wave PAW DFT in VASP 6.6.1, with the potentials In_d, Ga_d_GW, Zn, O and H, at 450 eV, in a periodic amorphous cell of about 72 metal atoms, made self-consistent at the one k-point (¼, ¼, ¼). Each run begins with a rough one in PBEsol, which in a charged cell gives a BRMIX warning, as it starts from neutral atoms. Every run is a single point at a structure that r²SCAN relaxed in our DFT code, in a cell that a learned potential had quenched. A defect's structure is a minimum from a search about one site. It needn't be the lowest there, nor its charge the stable one. The cell has one defect for about 100 O, and a uniform background cancels any charge. Its O are matched to the perfect film's by the least movement, which also names any vacant site, and a distance from the defect is from the nearest of that site and its H. r²SCAN and LAK are meta-GGAs, and HSE06 is a screened hybrid. A quadrupole coupling, as NMR sees it, is C_Q = eQV_zz/h, where V_zz is the largest principal value in size of the electric field gradient at the nucleus, with the atoms at rest and no spin. η is that tensor's asymmetry, from 0 to 1, and near 1 the sign of C_Q means little. Q is 2.85783 for ²H, −25.58 for ¹⁷O, 772 for ¹¹⁵In, 107 for ⁷¹Ga and 122 for ⁶⁷Zn, in mb (Pyykkö, Mol. Phys. 116, 1328, 2018), the last good to 8%. The cores are frozen, so their polarisation is left out. The atoms described are any H, any hydroxyl's O, the nearest metal to any H on metal and, where electrons are trapped, the nearby metal or pair of metals whose spheres gain most s electrons in r²SCAN. Beside an H, those must also match the metals that hold the electrons in our DFT code. If that leaves no O or no metal, the most changed one is added, which is that within 4 Å whose 1s level the defect moves most, up or down. In, Ga and Zn count as bonded to O within 2.65, 2.35 and 2.5 Å, and to H within 2.45, 2.2 and 2.25, and H to O within 1.3.", "film's_making": "The film is modelled by 8 cubic, periodic and stoichiometric cells of 168 atoms, with no surface and no hydrogen of their own. A learned potential cooled each from a melt, at 10 K/ps from 1,900 to 700 K, in a swollen box that it then released, which left it less dense, with wider voids. r²SCAN relaxed the cells to zero pressure, though a cube keeps a shear stress of about 1 GPa, and aged them: it put a vacancy (neutral, and +2) or a proton at each O, or a hydride beside each metal atom, relaxed, undid that and relaxed again, and kept any form that was over 0.04 eV lower with no O–O or metal–metal bond. A wider search can still find lower ones. A sputtered or ALD film isn't made so, and its structure may differ.", "known_errors": "Against PySCF's r²SCAN with all electrons in 11 small molecules, the gradients at In, Ga and Zn were on average 10 to 12% too small with the usual potentials, and 2 to 4% with semicore ones, which free the next s and p shells. With either they were about 4% too small at O, and 3% too large at H. In four cells of amorphous InGaZnO₄, semicore potentials raised In's by 10%, Ga's by 9% and Zn's by 4%. No value here is corrected for that. In five defects' cells with the usual potentials, a cutoff of 600 eV or four k-points moved an element's in r²SCAN by under 1% on average. No larger cell was tried, and no second code has repeated a film.", "lab_check": "Against seven measured couplings of Zn, Ga and O in crystalline oxides and hydroxides, r²SCAN's median miss was 20%, which misses our bar of 15%, LAK's 20% and HSE06's 18%. r²SCAN's were 20 to 26% too small at three Ga, 43% at the one Zn, and up to 17% too large at three O. With semicore potentials, which we tried afterwards, its median miss was 18%. We found none at In or H, or in a film.", "series": "Quadrupole couplings: oxygen vacancies in amorphous InGaZnO₄ of low density (5.53 g/cm³)", "cell": {"name": "cell 6, site 106", "atoms_with_no_defect": "In24 Ga24 Zn24 O96", "side_Å": 13.27, "film's_density_g/cm³": 5.53}, "charge": "0", "metals_about_the_vacant_site_in_the_perfect_film": "In2Ga", "atoms_within_4_Å_of_the_defect_or_described_below,_by_their_numbers_in_this_cell,_xyz_in_Å": "the vacant site: 0.00 0.00 0.00; In 2: 1.41 1.20 0.12; In 9: 0.58 -0.82 -1.77; O 149: 0.06 -2.33 -0.34; Ga 29: -0.19 -2.45 1.51; O 145: -0.03 2.66 1.51; O 143: 3.19 -0.17 0.29; O 121: -0.79 -0.14 -3.29; O 161: 2.27 1.32 2.23; O 77: 0.24 -1.57 3.08; O 129: -2.03 -2.35 1.58; O 134: 1.78 3.21 -0.43; O 98: 2.60 -1.63 -2.16; O 152: -2.30 -2.24 -1.97; Zn 70: -1.97 2.96 1.57; Zn 57: 0.84 2.18 3.22", "nuclei": [{"nucleus": "¹⁷O of atom 143", "is": "the most changed O within 4 Å", "neighbours_(and_how_many_O_each_metal_has)": "Ga at 1.82 Å (4 O), In at 2.04 Å (5 O), In at 2.26 Å (4 O)", "from_the_defect_Å": 3.21, "in_the_perfect_film": "Ga at 1.84 Å (4 O), In at 2.07 Å (5 O), In at 2.15 Å (5 O)", "moved_from_there_Å": 0.18, "in_the_perfect_film_in_r²SCAN": {"C_Q_MHz": 4.95, "η": 0.33}, "C_Q_MHz": {"r²SCAN": 4.29, "LAK": 3.81, "HSE06": 4.59}, "η": {"r²SCAN": 0.27, "LAK": 0.25, "HSE06": 0.3}}, {"nucleus": "¹¹⁵In of atom 2", "is": "a metal with a share of the trapped electrons", "neighbours": "O at 2.12, 2.26, 2.29 and 2.48 Å; nearest metal In at 2.89 Å", "from_the_defect_Å": 1.85, "in_the_perfect_film": "O at 2.06, 2.07, 2.15, 2.16 and 2.29 Å; nearest metal Ga at 2.95 Å", "moved_from_there_Å": 0.39, "s_electrons_gained_in_r²SCAN": 0.15, "in_the_perfect_film_in_r²SCAN": {"C_Q_MHz": 221, "η": 0.79}, "C_Q_MHz": {"r²SCAN": 314, "LAK": 311, "HSE06": 329}, "η": {"r²SCAN": 0.92, "LAK": 0.96, "HSE06": 0.94}}, {"nucleus": "¹¹⁵In of atom 9", "is": "a metal with a share of the trapped electrons", "neighbours": "O at 2.15, 2.16, 2.21 and 2.23 Å; nearest metal In at 2.89 Å", "from_the_defect_Å": 2.04, "in_the_perfect_film": "O at 2.09, 2.16, 2.16, 2.18, 2.18 and 2.52 Å; nearest metal Ga at 3.06 Å", "moved_from_there_Å": 0.48, "s_electrons_gained_in_r²SCAN": 0.09, "in_the_perfect_film_in_r²SCAN": {"C_Q_MHz": 226, "η": 0.5}, "C_Q_MHz": {"r²SCAN": 222, "LAK": 223, "HSE06": 235}, "η": {"r²SCAN": 0.7, "LAK": 0.75, "HSE06": 0.73}}], "other_atoms_within_4_Å": {"columns": "the atom (and its neighbours), its distance from the defect in Å, C_Q in MHz in the perfect film in r²SCAN, the same here in r²SCAN, LAK and HSE06, and η here in r²SCAN", "rows": ["O 149 (In2GaZn) 2.36 -2.83 -2.70 -2.54 -2.88 0.97", "Ga 29 (4 O) 2.88 19.8 32.7 32.8 34.0 0.08", "O 145 (InGaZn2) 3.06 1.49 1.61 1.63 1.65 0.83", "O 121 (In2Zn2) 3.39 -3.16 2.94 2.79 3.04 0.76", "O 161 (InGaZn2) 3.45 -3.21 -3.07 -2.85 -3.19 0.63", "O 77 (InGa2) 3.46 -4.93 4.17 3.85 4.43 0.78", "O 129 (InGaZn) 3.49 4.93 5.29 4.77 5.53 0.41", "O 134 (In2Ga) 3.70 5.11 5.11 4.71 5.38 0.22", "O 98 (In2Ga) 3.75 5.64 5.21 4.78 5.44 0.31", "O 152 (In2Zn, was In3Zn) 3.77 3.83 5.75 5.38 5.97 0.15", "Zn 70 (4 O) 3.89 -8.0 -7.2 -7.2 -7.4 0.60", "Zn 57 (4 O) 3.98 20.9 22.7 23.1 23.2 0.96"]}, "run_times": ["r²SCAN ground state, with core levels and field gradients, in VASP, 2 runs (167 to 168 atoms): 676 to 847 s each on 16 vCPUs (AMD EPYC, Intel Xeon).", "LAK ground state, with core levels and field gradients, in VASP (167 atoms): 802 s on 16 vCPUs (AMD EPYC).", "HSE06 ground state, with core levels and field gradients, in VASP (167 atoms): 3,086 s on 16 vCPUs (Intel Xeon)."]}